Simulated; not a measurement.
{"formula": "SrCo2GaN", "space_group": "Cmcm", "property": "electric field gradients and quadrupole couplings", "method": {"name": "r²SCAN", "program": "dft", "known_error": "In our tests on 74 crystals, none a known magnet or with a U, 83 quadrupole couplings lay typically 10% from the measured ones, but small ones can be far off, and in four salts with nearly degenerate d orbitals Fe's Mössbauer splittings were mostly 1.6 to 3 times too large."}, "notes": ["The gradients are for atoms at rest. Vzz is the tensor's principal value of largest size. A coupling is the size of eQVzz/h, for the isotope's tabulated quadrupole moment Q (Stone, IAEA, INDC(NDS)-0833, 2021).", "The gradients are those of the magnetic state, whose order, uneven filling of the orbitals or slight distortion can give a site a gradient or an asymmetry that the structure's symmetry forbids. Where it makes a site's atoms differ, the largest is given. An NQR line leaves out the hyperfine field of that order, which would split it.", "The remaining notes are on the crystal's structure and ground state.", "r²SCAN can give a metal moments that are too large, or that the real one lacks, and can choose the wrong order.", "r²SCAN puts the magnetic metals Cr, Fe and Co too low in energy beside many of their compounds, so this crystal's energy above the hull may be too high."], "caution": "Some of these results are doubtful; see the notes after them.", "values": {"sites": {"Sr": {"Vzz_1e21_V_per_m2": -4.63, "asymmetry": 0.16, "isotope": "87Sr", "quadrupole_coupling_size_MHz": 34.1, "highest_NQR_line_MHz": 5.67}, "Co": {"Vzz_1e21_V_per_m2": 4.56, "asymmetry": 0.64, "isotope": "59Co", "quadrupole_coupling_size_MHz": 46.3, "highest_NQR_line_MHz": 9.49}, "Ga": {"Vzz_1e21_V_per_m2": 8.58, "asymmetry": 0.1, "Vzz_axis": "along b", "isotope": "69Ga", "quadrupole_coupling_size_MHz": 35.5, "highest_NQR_line_MHz": 17.8}, "N": {"Vzz_1e21_V_per_m2": -1.5, "asymmetry": 0.69, "isotope": "14N", "quadrupole_coupling_size_MHz": 0.74, "highest_NQR_line_MHz": 0.683}}}, "structure": {"cell": {"a": 4.008, "b": 10.888, "c": 6.845}, "sites": [["Sr", "4c", 0, 0.4487, 0.25], ["Co", "8f", 0, 0.1567, 0.0669], ["Ga", "4c", 0, 0.7294, 0.25], ["N", "4a", 0, 0, 0]], "relaxed_in": "r²SCAN", "starting_structure": "a calculated one from the Alexandria database"}, "ground_state": {"method": "r²SCAN", "program": "dft", "energy_above_hull_meV_per_atom": 105, "magnetic_order": "antiferromagnetic"}, "notes_on_the_results": {"notes": ["By Löwdin's projections, Ga's p orbital along the axis of Vzz holds 0.70 electrons, and the two across it 0.90 each on average. These counts move charge from anions to cations, so they compare only between sites with like neighbours, and to about 0.03 electron. In our tests an imbalance of under 0.2 electron followed the gradient poorly.", "At Sr, Co and N, a coarser mesh of k-points may change the gradient by up to a quarter, or by 0.04 × 10²¹ V/m² where it is small."]}, "run_times": {"this_property": ["r²SCAN single point with electric field gradients, 2 runs (20 atoms, spin-polarised): 62 s (288 k-points) and 81 s (640 k-points) on 16 vCPUs (AMD EPYC).", "r²SCAN single point (20 atoms, 288 k-points, spin-polarised): 68 s on 16 vCPUs (AMD EPYC).", "Together these used 56 vCPU-minutes."]}}